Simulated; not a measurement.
{"material": "amorphous Zr₅₄Ta₂₇Hf₁₉ oxide", "nominal_atomic_percent": {"Hf": 6.06, "O": 68.1, "Ta": 8.61, "Zr": 17.22}, "how_its_cells_were_made": "The learned potential PET-MAD-S 1.6 cooled 6 melts of about 98 atoms (starting temperature 4100 to 4500 K) at 90 to 98 K/ps, with its pressure corrected to DFT's, to 45% of their starting temperature, and then to 300 K in a few ps. VASP, in r²SCAN+rVV10 without spin, then relaxed each glass's atoms and volume at 0 K. Springs kept the hot anions from pairing. So fast a quench leaves more disorder than a real glass has, and the composition may really crystallise or unmix.", "cells": 6, "density": {"method": "The volume that VASP's r²SCAN+rVV10 gave after the learned potential's quench.", "known_error": "It was 4% from the measured density (root mean square) in 45 oxide glasses and dense films.", "g_per_cm3": 7.05}, "thermal_conductivity": {"method": "Calculated by the harmonic theory of Allen and Feldman, in r²SCAN+rVV10 without spin, by our plane-wave PAW DFT code. That relaxed each cell's atoms again at its volume, to 0.003 eV/Å, and found its force constants by perturbation theory, at 500 eV and Γ. They were interpolated to 4×4×4 wavevectors, with the long-ranged forces of the Born charges. A mode's diffusivity sums its couplings to the others by the heat flux, and we gave that sum's delta function a Gaussian's standard deviation of 1.1 to 1.2 meV, which is four spacings of the lower half of the modes. The modes have Bose–Einstein statistics, and the structure is frozen at every temperature. Anharmonicity, the long free paths of sound waves, any electrons' heat and a film's interfaces are left out.", "known_error": "It usually reads low, and it failed its check on films. For about 55 bulk oxide glasses at room temperature, it gave a median 0.8 of the measured value, and 0.65 to 1.1 for eight in ten. About a quarter of those were measured as diffusivities, which we multiplied by our own heat capacities. For 19 oxide and nitride films the median was 0.8 too, but that range was 0.5 to 1.6, and it predicted the changes between one laboratory's films no better than assuming none. In–Zn and In–Ga–Zn oxides read 0.45 to 0.75, and no oxide of Hf or Zr could be checked. Other temperatures are nearly unchecked, and the cold values can be much lower still, as Si₃N₄'s was at 100 K.", "numerical_tests": "In tests on three to fourteen oxide cells each, other k-points, a higher cutoff or HSE06 moved the value at 300 K by under 2%. Twice the atoms moved Al₂O₃'s by 2%, and SiO₂'s by −1 ± 8%. VASP's force constants, with our own sum, agreed within 3% in two cells.", "cautions": ["Some of these results are doubtful; see the notes after them."], "at_300_k_w_per_m_k": 0.904, "its_standard_error_over_the_cells": 0.02, "by_cell_at_300_k_w_per_m_k": {"1": 0.832, "2": 0.949, "3": 0.865, "4": 0.971, "5": 0.912, "6": 0.893}, "thermal_diffusivity_at_300_k_mm2_per_s": 0.362, "by_temperature_w_per_m_k": {"100 K": 0.426, "150 K": 0.606, "200 K": 0.739, "250 K": 0.835, "300 K": 0.904, "400 K": 0.989, "500 K": 1.04, "600 K": 1.07}, "notes_on_the_results": {"cautions": ["In cell 1, some interpolated modes away from Γ are imaginary, and are left out."]}}, "minimum_thermal_conductivity": {"method": "Cahill and Pohl's formula, for comparison, with the speeds of sound from Voigt's averages of VASP's r²SCAN+rVV10 elastic constants. For those a learned potential proposed how the ions follow a strain.", "known_error": "For about 75 oxides and nitrides, the value at 300 K was a median 1.0 times the measured one, and 0.7 to 1.6 for eight in ten. Such cells' Young's moduli average about a fifth under the measured ones, so the speeds are probably a tenth low.", "longitudinal_and_transverse_speeds_km_per_s": [5.15, 2.68], "at_300_k_w_per_m_k": 0.97, "at_high_temperature_w_per_m_k": 1.1}, "thermodynamics": {"method": "Our harmonic sums over the same r²SCAN+rVV10 modes of our DFT code, at constant volume.", "known_error": "They weren't checked against measurements. They leave out anharmonicity, expansion, the glass transition and the configurational entropy.", "heat_capacity_j_per_g_k": {"100 K": 0.141, "150 K": 0.217, "200 K": 0.277, "250 K": 0.321, "300 K": 0.354, "400 K": 0.395, "500 K": 0.419, "600 K": 0.433}, "vibrational_entropy_at_300_k_j_per_k_and_mole_of_atoms": 19.2, "zero_point_energy_mev_per_atom": 69.4}, "vibrations": {"method": "Our sums over the same harmonic r²SCAN+rVV10 modes and Allen–Feldman diffusivities of our DFT code, with the cells pooled. A participation ratio is 1 where all atoms share a mode's energy equally.", "known_error": "They weren't checked against measurements. In four cells of various glasses, VASP's wavenumbers agreed within about 5 cm⁻¹ (root mean square). So small a cell describes the lowest band poorly, and overstates a localised mode's participation ratio.", "columns": ["per cent of the modes", "their mean diffusivity in mm²/s", "per cent of the conductivity at 300 K", "their mean participation ratio at Γ", "per cent of the infrared intensity at Γ, by the Born charges of every cell"], "by_wavenumber_per_cm": {"0 to 50": [1.4, 0.937, 4.9, 0.16, 0.1], "50 to 100": [6.6, 0.518, 12.4, 0.24, 0.6], "100 to 150": [8.9, 0.416, 13.2, 0.28, 1.6], "150 to 200": [8.7, 0.389, 11.7, 0.36, 3.5], "200 to 250": [9.0, 0.352, 10.6, 0.4, 6.7], "250 to 300": [8.5, 0.326, 8.9, 0.42, 11.3], "300 to 350": [8.0, 0.318, 7.6, 0.41, 14.7], "350 to 400": [6.9, 0.323, 6.3, 0.38, 12.4], "400 to 450": [6.7, 0.318, 5.6, 0.37, 11.4], "450 to 500": [7.1, 0.301, 5.2, 0.35, 10.4], "500 to 550": [6.2, 0.279, 3.8, 0.31, 7.5], "550 to 600": [5.3, 0.286, 3.1, 0.28, 6.1], "600 to 650": [4.5, 0.283, 2.3, 0.26, 4.9], "650 to 700": [3.2, 0.295, 1.5, 0.26, 3.6], "700 to 750": [3.1, 0.323, 1.5, 0.26, 1.7], "750 to 800": [2.6, 0.253, 0.9, 0.21, 0.9], "800 to 850": [2.0, 0.138, 0.3, 0.13, 1.3], "850 to 900": [0.9, 0.059, 0.1, 0.06, 0.7], "900 to 950": [0.5, 0.052, 0.0, 0.04, 0.5], "950 to 1000": [0.1, 0.057, 0.0, 0.03, 0.2]}}, "dielectric_response": {"method": "Perturbation theory in r²SCAN+rVV10 by our DFT code, on a shifted 2×2×2 mesh, with the ions' part from the harmonic modes at Γ. One soft mode can dominate that part in a cell, so these are medians over every cell.", "known_error": "These weren't themselves checked against measurements. In 356 oxide cells both constants were a median 2% above those of a method in VASP, whose static constant erred by about 25% against measured oxides. That one was 1.6 to 1.8 times too high for five of nine films with much La or Zr, and only 0.4 to 0.6 of the four highest measured constants, those of Nb₂O₅, SrTa₂O₆, LaLuO₃ and a bismuth borate.", "electronic_dielectric_constant": 4.63, "static_dielectric_constant": 22.0, "mean_born_charges_e": {"Hf": 5.13, "O": -2.57, "Ta": 6.09, "Zr": 5.28}}, "run_times": ["r²SCAN+rVV10 relaxation, perturbation theory with a field and Allen–Feldman sums in our DFT code, 6 runs (97 to 104 atoms): 515 to 787 s each on 16 vCPUs (AMD EPYC)."]}